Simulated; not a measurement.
{"material": "amorphous Si₆₃Al₃₇ oxide", "family": "silicate glasses and oxynitrides", "design": {"base": "Si", "second": "Al", "second_percent": 37, "third": null, "third_percent": 0, "fourth": null, "fourth_percent": 0, "nitrogen": 0}, "nominal_atomic_percent": {"Al": 13.14, "O": 64.48, "Si": 22.38}, "method": "One cell of this glass, which learned potentials quenched from the melt and DFT then relaxed. One cell's values scatter about the glass's. Springs kept the hot anions from pairing. So fast a quench leaves more disorder than a real glass has, and the composition may really crystallise or unmix. VASP then calculated the cells in r²SCAN+rVV10 at one k-point, without spin. A cell counts as relaxed if no force is over 0.15 eV/Å. A learned potential proposes how the ions follow a strain or a field, and directions in which it slides are pinned. That can leave one cell's modulus a fifth too high. The moduli are Voigt's averages, an upper bound. Neighbours are counted within 1.32 times the cation's usual distance to its three nearest anions, and their means are over the cations. The mean bond length averages each kind of bond's median. The formation energy is from the elements' crystals and molecules, whose runs had their own cutoff and k-meshes, with no correction. The electrons' responses are plain r²SCAN's. The spectrum is of independent electrons on a finer mesh, with the empty bands raised by HSE06's shift. Tauc's line is fitted where α is 30,000 to 200,000 per cm, and no gap is given where it ends well below the cells' lowest transitions. The index is at 633 nm, from ε∞ in a finite field, with that spectrum's dispersion.", "check_against_measurements": {"summary": "Against measurements on dense films and bulk glasses of oxides and oxynitrides, this method's mean error, and its root-mean-square error in a change, were: density 1% low and 5% (45 cases); Young's modulus 18% low and 21% (29 cases); index 1% high and 3% (34 cases); dielectric constant κ 3% low and 37% (76 cases); Tauc gap 13% low and 23% (31 cases, and 1 with no value). Over amorphous materials of all sorts, they were 1% high and 2% for 50 bond lengths, and 1% high and 13% for 53 coordination numbers. No formation energy or thermal conductivity was compared.", "properties": {"density": {"bar": "met", "least_change_taken_as_resolved": "12%"}, "Young's modulus": {"bar": "missed, with an error in a change of 21% (23% among films), against a bar of 11% and 64% for predicting no change", "least_change_taken_as_resolved": "26%"}, "refractive index": {"bar": "missed, with an error in a change of 4.1% among films, against a bar of 3.5% and 19% for predicting no change", "least_change_taken_as_resolved": "7%"}, "dielectric constant κ": {"bar": "missed, with an error in a change of 37% (45% among films), against a bar of 15% and 90% for predicting no change", "least_change_taken_as_resolved": "57%"}, "Tauc gap": {"bar": "missed, with an error in a change of 23%, against a bar of 9% and 39% for predicting no change", "least_change_taken_as_resolved": "26%"}, "mean bond length": {"bar": "missed, with an error in a change of 2.7% among films, against a bar of 2% and 22% for predicting no change", "least_change_taken_as_resolved": "4%"}, "mean coordination number": {"bar": "missed, with an error in a change of 13% (15% among films), against a bar of 10% and 69% for predicting no change", "least_change_taken_as_resolved": "17%"}}}, "atoms_in_the_cell": {"Al": 14, "O": 67, "Si": 23}, "density_g_per_cm3": 2.297, "youngs_modulus_gpa": 80.498, "mean_coordination": 4.108, "mean_bond_length_angstrom": 1.688, "formation_energy_ev_per_atom": -3.015, "static_dielectric_constant": 4.563, "refractive_index": 1.486, "tauc_gap_ev": 6.591, "bulk_modulus_gpa": 49.379, "shear_modulus_gpa": 32.768, "electronic_dielectric_constant": 2.184, "hse06_gap_between_levels_at_gamma_ev": 5.692, "failures": [], "structure_from_the_learned_potential": {"cubic_cell_side_angstrom": 11.514, "positions_angstrom": {"Al": [[11.191, 1.152, 9.43], [3.178, 9.24, 6.462], [8.835, 5.592, 6.454], [6.005, 10.248, 6.795], [1.312, 5.69, 4.651], [5.915, 5.003, 7.796], [3.826, 0.948, 5.995], [10.465, 3.841, 4.026], [6.787, 7.727, 5.726], [4.096, 2.546, 8.833], [7.26, 0.668, 5.506], [3.92, 8.178, 1.56], [3.044, 11.12, 8.437], [6.501, 2.713, 9.974]], "O": [[6.689, 3.874, 11.211], [10.451, 7.569, 10.434], [6.428, 9.394, 5.018], [10.893, 9.744, 8.921], [6.107, 10.861, 10.962], [7.601, 1.752, 2.234], [9.75, 0.185, 1.935], [6.159, 3.97, 2.301], [1.073, 0.209, 8.682], [5.39, 6.83, 5.312], [10.094, 5.339, 3.255], [2.694, 3.39, 9.202], [6.13, 6.248, 1.04], [6.573, 8.6, 7.325], [3.164, 7.539, 6.631], [8.068, 1.95, 6.594], [7.512, 11.251, 7.167], [0.774, 10.995, 1.424], [8.362, 0.344, 4.246], [6.899, 2.732, 4.588], [11.349, 7.527, 7.942], [0.944, 5.199, 8.463], [8.777, 8.159, 8.577], [3.82, 9.308, 4.753], [5.614, 3.493, 8.648], [2.524, 11.19, 5.887], [0.122, 2.797, 9.311], [5.524, 0.344, 5.703], [9.876, 0.758, 8.279], [9.765, 7.242, 1.416], [9.914, 5.384, 7.74], [10.27, 9.66, 0.463], [8.317, 7.019, 5.751], [4.384, 10.177, 7.448], [0.964, 6.8, 3.342], [5.322, 8.105, 2.796], [7.271, 4.518, 6.663], [9.899, 2.371, 3.378], [7.608, 1.636, 9.231], [9.244, 4.075, 5.374], [0.664, 7.838, 0.851], [3.55, 11.092, 10.078], [6.566, 8.509, 9.939], [10.823, 0.585, 11.028], [0.205, 5.944, 5.935], [5.281, 10.618, 2.913], [4.404, 5.234, 7.081], [0.746, 3.843, 4.424], [7.802, 6.96, 2.943], [2.018, 9.649, 7.883], [3.74, 1.19, 7.764], [5.054, 1.706, 3.11], [7.078, 8.751, 0.977], [2.974, 6.756, 1.545], [2.877, 0.101, 2.939], [8.396, 4.993, 1.319], [6.822, 6.291, 8.519], [2.415, 9.036, 2.294], [4.327, 0.569, 0.891], [0.605, 1.338, 5.113], [0.836, 10.418, 3.983], [3.002, 5.588, 4.882], [4.606, 8.87, 0.189], [3.047, 2.303, 5.208], [0.032, 10.576, 6.442], [1.246, 3.139, 6.942], [5.027, 1.708, 10.22]], "Si": [[10.651, 8.104, 0.412], [8.346, 0.955, 8.008], [10.774, 11.169, 0.79], [10.334, 8.215, 8.967], [1.251, 3.61, 8.529], [4.393, 0.386, 2.463], [0.533, 10.344, 7.973], [11.412, 5.964, 7.506], [4.732, 0.234, 10.891], [3.965, 6.311, 5.959], [0.97, 11.299, 5.339], [8.969, 1.138, 2.959], [6.828, 4.74, 1.017], [6.676, 7.502, 1.93], [6.422, 2.553, 2.984], [1.614, 7.425, 2.064], [7.206, 7.833, 8.642], [1.495, 2.689, 5.429], [5.171, 9.383, 3.964], [7.86, 3.332, 5.756], [6.1, 9.261, 11.261], [1.706, 10.534, 2.63], [9.092, 6.095, 2.295]]}}, "structure_relaxed_by_dft": {"cubic_cell_side_angstrom": 11.486, "positions_angstrom": {"Al": [[11.171, 1.157, 9.396], [3.167, 9.214, 6.442], [8.828, 5.567, 6.442], [5.989, 10.214, 6.767], [1.308, 5.66, 4.632], [5.906, 4.989, 7.783], [3.821, 0.938, 5.974], [10.443, 3.831, 4.02], [6.78, 7.703, 5.693], [4.1, 2.534, 8.813], [7.24, 0.666, 5.486], [3.909, 8.146, 1.543], [3.039, 11.088, 8.407], [6.495, 2.707, 9.96]], "O": [[6.672, 3.864, 11.198], [10.419, 7.529, 10.403], [6.424, 9.365, 4.991], [10.881, 9.723, 8.93], [6.099, 10.857, 10.94], [7.552, 1.755, 2.223], [9.715, 0.196, 1.91], [6.127, 3.988, 2.32], [1.082, 0.221, 8.651], [5.38, 6.806, 5.29], [10.071, 5.342, 3.28], [2.688, 3.363, 9.18], [6.122, 6.252, 1.028], [6.556, 8.569, 7.291], [3.137, 7.511, 6.588], [8.058, 1.935, 6.585], [7.487, 11.216, 7.153], [0.763, 10.958, 1.417], [8.337, 0.334, 4.227], [6.883, 2.714, 4.591], [11.327, 7.519, 7.913], [0.966, 5.199, 8.439], [8.761, 8.155, 8.535], [3.815, 9.289, 4.741], [5.613, 3.481, 8.629], [2.516, 11.154, 5.878], [0.103, 2.81, 9.28], [5.51, 0.331, 5.683], [9.867, 0.748, 8.244], [9.724, 7.228, 1.413], [9.895, 5.375, 7.743], [10.232, 9.635, 0.446], [8.305, 6.988, 5.733], [4.374, 10.147, 7.426], [0.963, 6.79, 3.347], [5.305, 8.093, 2.778], [7.258, 4.507, 6.656], [9.85, 2.378, 3.365], [7.597, 1.622, 9.217], [9.238, 4.057, 5.377], [0.652, 7.825, 0.854], [3.536, 11.064, 10.049], [6.569, 8.51, 9.912], [10.809, 0.588, 10.986], [0.199, 5.912, 5.918], [5.267, 10.605, 2.898], [4.392, 5.217, 7.072], [0.748, 3.828, 4.405], [7.775, 6.959, 2.958], [2.012, 9.618, 7.864], [3.741, 1.186, 7.738], [5.017, 1.719, 3.123], [7.082, 8.752, 0.98], [2.966, 6.726, 1.535], [2.855, 0.104, 2.944], [8.373, 4.977, 1.355], [6.811, 6.273, 8.512], [2.415, 9.01, 2.282], [4.3, 0.583, 0.892], [0.597, 1.328, 5.093], [0.828, 10.365, 3.977], [2.996, 5.537, 4.866], [4.606, 8.858, 0.189], [3.045, 2.29, 5.188], [0.018, 10.543, 6.432], [1.237, 3.129, 6.92], [5.018, 1.709, 10.193]], "Si": [[10.614, 8.08, 0.407], [8.331, 0.94, 7.991], [10.741, 11.142, 0.775], [10.311, 8.198, 8.945], [1.251, 3.603, 8.504], [4.367, 0.4, 2.462], [0.532, 10.317, 7.96], [11.393, 5.953, 7.491], [4.711, 0.24, 10.869], [3.954, 6.28, 5.933], [0.959, 11.258, 5.326], [8.929, 1.139, 2.938], [6.807, 4.738, 1.029], [6.667, 7.5, 1.924], [6.384, 2.562, 2.988], [1.608, 7.4, 2.057], [7.191, 7.82, 8.615], [1.495, 2.677, 5.408], [5.161, 9.368, 3.943], [7.848, 3.319, 5.752], [6.099, 9.256, 11.237], [1.696, 10.501, 2.623], [9.07, 6.092, 2.315]]}}, "run_times": ["melt and quench on the learned potential PET-MAD-S 1.6 (with VASP's single points, to correct its pressure), 5 runs (96 to 104 atoms): 5,794 to 7,646 s each on 4 vCPUs (AMD EPYC).", "r²SCAN+rVV10 relaxation in VASP, 6 runs (96 to 104 atoms): 206 to 444 s each on 16 vCPUs (AMD EPYC, Intel Xeon).", "r²SCAN response to a field in VASP, 4 runs (96 to 104 atoms): 847 to 1,836 s each on 16 vCPUs (AMD EPYC, Intel Xeon).", "r²SCAN+rVV10 force constants in VASP, 4 runs (96 to 104 atoms): 423 to 668 s each on 16 vCPUs (AMD EPYC, Intel Xeon).", "r²SCAN+rVV10 elastic constants in VASP, 6 runs (96 to 104 atoms): 647 to 1,533 s each on 16 vCPUs (AMD EPYC, Intel Xeon).", "HSE06 levels in VASP, 4 runs (96 to 104 atoms): 106 to 157 s each on 16 vCPUs (AMD EPYC, Intel Xeon).", "r²SCAN optical spectrum in VASP, 4 runs (96 to 104 atoms): 312 to 807 s each on 16 vCPUs (AMD EPYC, Intel Xeon).", "r²SCAN response to a field in VASP (again, by damped steps, as the Born charges had missed their sum rule), 2 runs (96 to 101 atoms): 926 to 1,454 s each on 16 vCPUs (AMD EPYC, Intel Xeon).", "melt and quench on the learned potential PET-MAD-S 1.6 (101 atoms): 3,654 s on 4 vCPUs (Intel Xeon)."]}